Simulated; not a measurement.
{"film": "amorphous Ga–Zn oxide (Ga:Zn = 1:1)", "defect": "an oxygen vacancy", "method": "Plane-wave PAW DFT in VASP 6.6.1, with the potentials In_d, Ga_d_GW, Zn, O and H, at 450 eV, in a periodic amorphous cell of about 72 metal atoms, made self-consistent at the one k-point (¼, ¼, ¼). Each run begins with a rough one in PBEsol, which in a charged cell gives a BRMIX warning, as it starts from neutral atoms. Every run is a single point at a structure that r²SCAN relaxed in our DFT code, in a cell that a learned potential had quenched. A defect's structure is a minimum from a search about one site. It needn't be the lowest there, nor its charge the stable one. The cell has one defect for about 100 O, and a uniform background cancels any charge. Its O are matched to the perfect film's by the least movement, which also names any vacant site, and a distance from the defect is from the nearest of that site and its H. The O K edge is the absorption of X-rays by one O's 1s electron, in the dipole approximation, as the mean of three polarisations. The cell is made self-consistent, without spin, with a whole 1s electron or half of one taken from that O and from the cell, in the meta-GGA r²SCAN or LAK. With that density held, the empty levels are found at four special k-points. A line's energy is its level, plus the cost in total energy of the whole hole in the same functional, plus one constant for each method, which puts crystalline ZnO's highest peak at 537.6 eV, the median of seven published spectra, which span 1.1 eV. Lines are Gaussians, 1 eV wide at half height, and there are no vibrations or excitations of a second electron. Everything is for 528 to 548 eV. The edge is where the cross-section first reaches 0.25 Mb, the mean energy is weighted by it, and a peak is a maximum that stands out by 3% of the highest. An initial-state shift is the depth of r²SCAN's 1s level with no hole, less the mean in the perfect cell. For that, the levels of the half of the atoms that lie furthest from the defect are aligned with the perfect cell's. The O is the hydroxyl's, or at a vacancy the one within 4 Å whose level the vacancy changes most, up or down. It's compared with the O at the same site of the perfect film. A film's spectrum would be the mean over all its O. In, Ga and Zn count as bonded to O within 2.65, 2.35 and 2.5 Å, and to H within 2.45, 2.2 and 2.25, and H to O within 1.3.", "film's_making": "The film is modelled by 8 cubic, periodic and stoichiometric cells of 162 atoms, with no surface and no hydrogen of their own. A learned potential cooled each from a melt, at 10 K/ps from 1,900 to 700 K, at no pressure. r²SCAN relaxed the cells to zero pressure, though a cube keeps a shear stress of about 1 GPa, and aged them: it put a vacancy (neutral, and +2) or a proton at each O, or a hydride beside each metal atom, relaxed, undid that and relaxed again, and kept any form that was over 0.04 eV lower with no O–O or metal–metal bond. A wider search can still find lower ones. A sputtered or ALD film isn't made so, and its structure may differ.", "known_errors": "At three sites in r²SCAN with a whole hole, a 3×3×3 mesh in place of the four k-points changed the cross-section by 1% on average, and moved the edge and peaks by at most 0.1 eV, though a faint peak can come or go. No larger cell was tried, and no second code has repeated a spectrum.", "lab_check": "Six measured peaks of crystalline β-Ga₂O₃, In₂O₃ and Mg(OH)₂ were compared with our nearest ones. On the scale that we had fixed beforehand, from the highest peaks of ZnO and MgO, r²SCAN's with a whole hole were 1.0 eV off on average, or 30% of the peaks' spacing, which misses our bar of 15%. That matched different peaks of MgO, so after seeing the spectra we set the scale here on ZnO alone. On it the miss is 0.5 eV (15%) with a whole hole in either functional, which is no fresh test. Half a hole does as well on the oxides, but gives no separate first peak in the hydroxide. The heights weren't checked, and we found no measured spectrum of a film like these or of a defect.", "series": "O K edges: oxygen vacancies in amorphous Ga–Zn oxide (Ga:Zn = 1:1)", "cell": {"name": "cell 1, site 110", "atoms_with_no_defect": "Ga36 Zn36 O90", "side_Å": 12.61, "film's_density_g/cm³": 5.17}, "charge": "0", "metals_about_the_vacant_site_in_the_perfect_film": "GaZn3", "atoms_within_4_Å_of_the_defect_or_described_below,_by_their_numbers_in_this_cell,_xyz_in_Å": "the vacant site: 0.00 0.00 0.00; Zn 52: 1.22 -0.25 -0.84; Ga 12: -0.56 1.55 -0.17; Zn 57: 0.70 0.23 1.63; Zn 40: -1.44 -1.80 -0.93; O 149: 0.70 -2.17 -1.03; O 73: -2.27 1.57 0.39; O 136: -2.29 -1.45 0.78; O 155: 0.92 -0.14 -2.86; O 92: -0.73 2.25 -1.92; O 97: -0.70 -0.15 3.01; O 75: 0.47 3.04 0.36; O 123: 3.12 -0.15 -0.70; O 127: -2.04 -0.74 -2.38; Ga 10: -3.25 0.10 0.51; Ga 16: -1.38 -1.81 2.40; O 94: 0.00 -2.84 1.71; O 153: 2.00 -0.89 2.67; O 80: 1.79 1.74 2.52; Ga 28: 0.29 -3.73 0.03; Ga 32: -0.71 -0.67 -3.65; Zn 58: 1.95 -2.75 2.07; Ga 1: 1.96 3.19 1.41", "O": "atom 149", "is": "the most changed O within 4 Å", "neighbours_(and_how_many_O_each_metal_has)": "Ga at 1.89 Å (4 O), Ga at 1.94 Å (5 O), Zn at 1.99 Å (3 O), Zn at 2.18 Å (4 O)", "from_the_defect_Å": 2.5, "in_the_perfect_film": "Ga at 1.85 Å (4 O), Ga at 1.88 Å (5 O), Zn at 1.95 Å (4 O)", "moved_from_there_Å": 0.61, "initial-state_shift_in_r²SCAN_eV": 0.33, "of_which_the_change_from_the_perfect_film_eV": 0.43, "absorption_in_the_perfect_film": {"cross-section_in_Mb_at_every_0.5_eV_from_528_eV": {"r²SCAN, whole hole": "0.00 0.00 0.00 0.00 0.00 0.00 0.00 0.02 0.07 0.16 0.32 0.57 0.87 1.04 0.90 0.71 0.70 0.88 1.09 1.27 1.22 0.90 0.67 0.67 0.73 0.66 0.48 0.40 0.41 0.43 0.42 0.38 0.35 0.35 0.36 0.37 0.36 0.36 0.37 0.38 0.36", "r²SCAN, half a hole": "0.00 0.00 0.00 0.00 0.00 0.00 0.02 0.05 0.10 0.18 0.29 0.48 0.74 0.88 0.82 0.67 0.64 0.83 1.06 1.31 1.40 1.17 0.98 0.99 1.03 0.86 0.67 0.60 0.59 0.59 0.54 0.47 0.44 0.45 0.45 0.44 0.44 0.45 0.46 0.43 0.40", "LAK, whole hole": "0.00 0.00 0.00 0.00 0.00 0.00 0.01 0.03 0.08 0.17 0.33 0.56 0.84 0.99 0.85 0.69 0.71 0.90 1.09 1.21 1.14 0.83 0.62 0.63 0.72 0.66 0.49 0.40 0.40 0.41 0.41 0.38 0.35 0.35 0.36 0.36 0.36 0.37 0.37 0.37 0.34"}, "peaks_in_eV_(and_Mb)": {"r²SCAN, whole hole": "534.5 (1.04), 537.7 (1.29), 540.0 (0.74)", "r²SCAN, half a hole": "534.6 (0.88), 537.8 (1.41), 539.9 (1.04)", "LAK, whole hole": "534.5 (0.99), 537.6 (1.22), 540.1 (0.73)"}, "edge_eV": {"r²SCAN, whole hole": 532.79, "r²SCAN, half a hole": 532.84, "LAK, whole hole": 532.77}, "mean_energy_eV": {"r²SCAN, whole hole": 538.98, "r²SCAN, half a hole": 539.44, "LAK, whole hole": 538.99}}, "absorption_with_the_defect": {"cross-section_in_Mb_at_every_0.5_eV_from_528_eV": {"r²SCAN, whole hole": "0.00 0.00 0.00 0.00 0.00 0.00 0.00 0.02 0.07 0.16 0.34 0.71 1.09 1.20 1.08 0.90 0.82 0.82 0.78 0.78 0.87 0.92 0.84 0.71 0.64 0.60 0.48 0.37 0.33 0.34 0.36 0.42 0.49 0.52 0.48 0.44 0.40 0.37 0.40 0.42 0.39", "r²SCAN, half a hole": "0.00 0.00 0.00 0.00 0.00 0.00 0.02 0.05 0.10 0.19 0.35 0.61 0.88 1.08 1.09 0.96 0.93 0.95 0.94 0.98 1.02 1.05 1.02 0.95 0.87 0.75 0.60 0.50 0.44 0.43 0.46 0.55 0.62 0.62 0.58 0.52 0.47 0.48 0.51 0.48 0.43", "LAK, whole hole": "0.00 0.00 0.00 0.00 0.00 0.00 0.00 0.03 0.08 0.18 0.38 0.74 1.05 1.12 1.03 0.87 0.82 0.82 0.76 0.74 0.80 0.86 0.79 0.68 0.63 0.59 0.48 0.37 0.32 0.32 0.35 0.40 0.48 0.50 0.48 0.45 0.41 0.37 0.39 0.40 0.37"}, "peaks_in_eV_(and_Mb)": {"r²SCAN, whole hole": "534.4 (1.20), 538.5 (0.92), 544.4 (0.52)", "r²SCAN, half a hole": "534.7 (1.11), 538.6 (1.05), 544.2 (0.62), 546.9 (0.51)", "LAK, whole hole": "534.4 (1.12), 538.5 (0.86), 544.4 (0.50)"}, "edge_eV": {"r²SCAN, whole hole": 532.78, "r²SCAN, half a hole": 532.73, "LAK, whole hole": 532.73}, "mean_energy_eV": {"r²SCAN, whole hole": 539.0, "r²SCAN, half a hole": 539.34, "LAK, whole hole": 538.99}}, "change_from_the_perfect_film_eV": {"edge": {"r²SCAN, whole hole": -0.01, "r²SCAN, half a hole": -0.11, "LAK, whole hole": -0.04}, "mean energy": {"r²SCAN, whole hole": 0.02, "r²SCAN, half a hole": -0.09, "LAK, whole hole": 0.0}}, "run_times": ["r²SCAN ground state, with core levels and field gradients, in VASP, 2 runs (161 to 162 atoms): 527 to 800 s each on 16 vCPUs (AMD EPYC).", "r²SCAN single point with a core hole, and its absorption at that density, in VASP, 2 runs (161 to 162 atoms): 1,142 to 1,825 s each on 16 vCPUs (AMD EPYC, Intel Xeon).", "r²SCAN single point with half a core hole, and its absorption at that density, in VASP, 2 runs (161 to 162 atoms): 1,614 to 1,962 s each on 16 vCPUs (Intel Xeon).", "LAK single point with a core hole, and its absorption at that density, in VASP, 2 runs (161 to 162 atoms): 1,569 to 2,357 s each on 16 vCPUs (Intel Xeon).", "LAK ground state, with core levels and field gradients, in VASP, 2 runs (161 to 162 atoms): 566 to 633 s each on 16 vCPUs (AMD EPYC)."]}